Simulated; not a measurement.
{"formula": "Sn3O4", "space_group": "P4_2/mbc", "property": "point defect", "of": {"defect": "C on O's site", "site": ["O", "8h", 0.1002, 0.6245, 0]}, "method": {"name": "r²SCAN supercell at one k-point, searched from several starting structures in PBEsol, corrected for its size, and set against HSE06's band edges", "program": "VASP 6.6.1, with our DFT code for the band edges and the permittivity, and pydefect 0.10.1 for the correction", "known_error": "Twenty-four acceptors' levels were 0.26 eV from measured ones on average, and mostly too deep, and localised holes were up to 0.8 eV too deep; formation energies were 0.5 eV off for Schottky and Frenkel pairs, nearly all in halides, and a like calculation of neutral oxygen vacancies was 0.8 eV off."}, "notes": ["Charges from 0 to −2 were calculated, in a supercell of 56 atoms whose images lie 10.7 Å apart. There, at one mean-value k-point, away from Γ, VASP relaxed twelve defect structures with PBEsol, and then, with r²SCAN, the best at each charge that the defect held. A relaxation stops, often at its first step in the second functional, once it is predicted to gain under 4 meV more in the first or 8 meV in the second, and that gain is counted. One that runs out of steps may have up to 50 meV left. The size correction (after Kumagai and Oba) uses a static permittivity of 11.0 to 14.0 by axis. Of three sites it is on the one that is lowest at a charge of −2, by 0.00 and 0.94 eV in PBEsol. Its other charges were started only there, and on another site its levels may differ.", "O₂ is taken as no richer than at 1000 K and 1 bar, and all else is at 0 K.", "Only the nearest neighbours are listed, so longer bonds may be left out.", "The remaining notes are on the crystal's structure and ground state.", "The gap in r²SCAN is typically 20 to 30% too narrow, by our tests."], "caution": "Some of these results are doubtful; see the notes after them.", "values": {"host_band_gap_eV": 2.36, "stable_charges": [0, -1, -2], "further_charges_may_be_stable": true, "transition_levels": [{"charges": "0/-1", "above_valence_band_eV": null, "below_conduction_band_eV": null}, {"charges": "-1/-2", "above_valence_band_eV": 1.41, "below_conduction_band_eV": 0.95}], "formation_energy_with_fermi_level_at_valence_band_top_eV": {"0": 3.78, "-1": 4.47, "-2": 5.88}, "formation_energy_with_fermi_level_in_mid_gap_eV": 3.29, "growth_for_these_energies": {"favours_the_defect": "most", "chemical_potentials_from_elements_at_0_K_eV": {"C": 0.0, "O": -2.8}, "in_equilibrium_with": ["the phases into which the crystal would decompose, in its place", "elemental C", "elemental Sn", "solid SnO₂ from the Materials Project"]}, "unpaired_electrons": {"0": 0, "-1": 1, "-2": 0}}, "structure": {"cell": {"a": 8.679, "c": 6.221}, "sites": [["Sn", "4d", 0, 0.5, 0.25], ["Sn", "8h", 0.1482, 0.1657, 0], ["O", "8g", 0.3314, 0.8314, 0.25], ["O", "8h", 0.1002, 0.6245, 0]], "relaxed_in": "r²SCAN", "starting_structure": "a guess, made by putting other elements into another crystal's structure, and relaxing or resizing it with learned potentials"}, "ground_state": {"method": "r²SCAN", "program": "our DFT code", "energy_above_hull_meV_per_atom": 38, "magnetic_order": "none"}, "notes_on_the_results": {"notes": ["Aligned by the mean electrostatic potential, HSE06's valence-band top lies 0.31 eV below r²SCAN's, and its conduction-band bottom 0.21 eV above r²SCAN's, whose gap is 1.84 eV with the supercell's settings. These values leave out spin–orbit coupling, which hardly changes the ground state's gap. Unless it is said below, a deep level stays put while those edges move, so its depth changes by that edge's shift.", "The level (0/−1) isn't settled, since if the localised hole comes out too deep, it comes out too near the valence band. The crossing (0/−2) doesn't depend on that, and lies 1.05 eV above the valence-band top. At the level (−1/−2) the hole is localised on and around one Sn (one with 1 C and 2 O neighbours), though it is at the point of spreading. Its energy is taken from the orbital that it empties, in the distorted cell with that orbital filled, since r²SCAN would spread it out, and moves with the valence-band top from r²SCAN to HSE06. In our tests holes that spread this far over their neighbours came out 0.2 to 0.3 eV too deep in a cell of the usual size.", "At a charge of −2, it has 4 Sn at 2.13 to 2.27 Å, where O had 3 Sn at 2.08 to 2.21 Å. At a charge of 0, it has 4 Sn at 2.13 to 2.43 Å, where O had 3 Sn at 2.08 to 2.21 Å, and lies 0.3 Å off the site. At a charge of −1 the defect has the localised hole. 30% of its orbital is on one Sn, with 17% on one C and 11% on another Sn nearby. The first Sn's 2 bonds to O, of 2.17 Å, shorten by 0.07 Å, and its bond to C, of 2.18 Å, shortens by 0.05 Å.", "These energies put the crystal 38 meV per atom above its competing phases of other formulas, so it is taken as level with them, which narrows the chemical potentials' range or fixes them.", "The following capture's numbers are only for information, and aren't settled, since the carrier is loosely trapped, and in GaN such a one's emission came out 0.8 eV too low. At a charge of −1 the defect can capture an electron from the conduction-band bottom, which frees 0.95 eV. The atoms then move, by 2.3 amu^½ Å in mass-weighted distance, and give 0.45 eV to phonons, so the emission peaks at 0.50 eV. Of that relaxation, 0.22 eV is the correction for the cell's size, mostly for the ions' polarisation beyond it. The motion and its forces are only those within the cell. By the forces that set off that motion, the phonons' mean energy is 50 meV, and so the Huang–Rhys factor is 9.0. That makes the band 0.35 eV wide at half its height in the cold, and 0.41 eV at 300 K. The two states' parabolas cross 0.14 eV up, which is the classical barrier to capture without light. Any error in HSE06's gap passes into these energies.", "No run was made at a positive charge, since the search stops where PBEsol shows no level of the defect's own for more holes, so such a state isn't ruled out.", "These numbers aren't settled, and are only for information. Counted from the valence-band top, the runs put the level (0/−1) at 0.69 eV.", "The remaining notes are on the crystal's structure and ground state.", "The crystal's relaxation began in space group Pbam with 28 atoms in the primitive cell, and ended within 0.03 Å of the higher symmetry of space group P4_2/mbc."]}, "run_times": {"this_property": ["Our DFT code, r²SCAN single point (28 atoms, 24 k-points): 21 s on 4 vCPUs (Intel Xeon).", "Our DFT code, r²SCAN single point (28 atoms, 72 k-points): 9 s on 16 vCPUs (Intel Xeon).", "Our DFT code, HSE06 single point with band energies (28 atoms, 36 k-points, bands at 1 k-point): 83 s on 32 vCPUs (Intel Xeon).", "Our DFT code, r²SCAN single point with band energies (28 atoms, 54 k-points, bands at 4 k-points): 8 s on 16 vCPUs (Intel Xeon).", "Our DFT code, r²SCAN DFPT Γ-point phonons, permittivity and Born charges with their ground state (28 atoms, 45 k-points, further k-points of its own for the field's response): 3.1 min on 16 vCPUs (Intel Xeon).", "pydefect, finite-size charge corrections, 22 runs: 2 to 3 s each on 4 vCPUs (AMD EPYC), summing to 58 s.", "Its runs, timed or not, include those on the perfect crystal, and any on an element, but not those behind its hull of competing phases."]}}